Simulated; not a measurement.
{"formula": "Ti3Sn", "space_group": "Pm-3m", "property": "plasma frequency and Fermi velocity", "method": {"name": "r²SCAN", "program": "The DFT code and BoltzTraP2 26.3.1", "known_error": "In our tests on 28 metals, its plasma frequencies missed the measured ones by 13% in the median and were mostly too high, most of all in the magnets Fe and FeSn, at 1.7 and 2.6 times the measured."}, "notes": ["BoltzTraP2 interpolated the bands from 110 irreducible k-points. The sums over the Fermi surface are at 300 K, without spin–orbit coupling. The plasma frequency is Drude's, unscreened. All electrons are taken to have one mean free path λ, which isn't calculated. Correlations that make electrons heavier are left out.", "These are the figures of the magnetic order that is given, and can change much with that order.", "The remaining notes are on the crystal's structure and ground state.", "A real form can lie above another if it is made at high pressure or temperature. DFT can also misrank two forms, as r²SCAN puts rutile above anatase, and hcp Co above bcc.", "r²SCAN can give a metal moments that are too large, or that the real one lacks, and can choose the wrong order."], "caution": "The crystal's structure or ground state is in some doubt; see the notes after the results.", "structure": {"cell": {"a": 4.192}, "sites": [["Ti", "3c", 0, 0.5, 0.5], ["Sn", "1a", 0, 0, 0]], "relaxed_in": "r²SCAN", "starting_structure": "a calculated one from the Materials Project"}, "values": {"plasma_frequency_eV": 3.52, "rms_fermi_velocity_1e5_m_per_s": 3.29, "resistivity_times_mean_free_path_1e-16_ohm_m2": 13.8, "spin_polarisation_of_current_percent": -35}, "ground_state": {"method": "r²SCAN", "program": "dft", "energy_above_hull_meV_per_atom": 41, "magnetic_order": "ferromagnetic"}, "notes_on_the_results": {"notes": ["The mean plasma frequency is 2.00 eV for the majority spin and 2.90 eV for the minority spin, which add in squares. In these sums the two spins have 0.20 and 0.61 states per eV and atom, with root-mean-square velocities of 3.80 and 3.11 × 10⁵ m/s. With one relaxation time, the current's spin polarisation is 35%, in favour of the minority spin.", "The remaining notes are on the crystal's structure and ground state.", "The crystal lies 41 meV per atom above another structure of this formula, one built by analogy in space group Pm-3n."]}, "run_times": {"this_property": ["r²SCAN single point with band energies, 2 runs (4 atoms, 3,456 k-points, spin-polarised): 49 s (bands at 56 k-points) and 51 s (bands at 110 k-points) on 4 vCPUs (Intel Xeon).", "r²SCAN single point with band energies (4 atoms, 3,456 k-points, bands at 320 k-points, spin-polarised): 11 s on 16 vCPUs (AMD EPYC).", "BoltzTraP2, band interpolation and Boltzmann transport, 2 runs (4 atoms, 8 bands): 5 s (56 irreducible k-points) and 5 s (110 irreducible k-points) on 4 vCPUs (Intel Xeon).", "Together these used 10 vCPU-minutes."]}}